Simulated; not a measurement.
{"formula": "RhAl7", "space_group": "Fm-3m", "property": "Bader charges", "method": {"name": "r²SCAN, with Bader's analysis of the density", "program": "our DFT code", "known_error": "In our tests on over 100 crystals, our DFT code's and VASP's mean charges of an element differed by 0.01 e in the median, and by about 0.3 e at most, in perchlorates, where our DFT code's match a calculation with all the electrons."}, "notes": ["Sites are numbered by element in the order of the structure's list, and are given only where an element's atoms differ by 0.05 e or more.", "A Bader charge is not an oxidation state: in a salt it's usually smaller, and in an alloy it also counts how the atoms share the space.", "Our own script averages the atoms' charges, and gives any maximum of the density on a bond between two like atoms of a non-metal or metalloid to those atoms.", "Electrons between the atoms, as in an electride, count as an atom's unless the density has a maximum there."], "values": {"mean_charges_e": {"Rh": -2.26, "Al": 0.32}, "charges_of_unlike_sites_e": {"Al1": 0.02, "Al2": 0.37}, "mean_basin_volumes_Å3": {"Rh": 25.0, "Al": 13.7}}, "structure": {"cell": {"a": 7.841}, "sites": [["Rh", "4a", 0, 0, 0], ["Al", "4b", 0.5, 0.5, 0.5], ["Al", "24d", 0, 0.25, 0.25]], "relaxed_in": "r²SCAN", "starting_structure": "a calculated one from the Alexandria database"}, "ground_state": {"method": "r²SCAN", "program": "our DFT code", "energy_above_hull_meV_per_atom": 104, "magnetic_order": "none"}, "run_times": {"this_property": ["Our DFT code, r²SCAN single point with Bader charges (8 atoms, 9×9×9 k-mesh): 10 s on 4 vCPUs (Intel Xeon)."]}}